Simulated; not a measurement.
{"step": "Cu(CH3N(CH3)CH2C(CH3)O)(dmap)* → Cu(dmap)* + CH3N(CH3)CH2C(CH3)O*", "abbreviations": {"dmap": "1-dimethylamino-2-propoxide, C5H12NO"}, "face": "θ-CuAl₂(101)", "about": "Part of a network of reactions for the thermal atomic layer deposition of CuAl2 on itself. The slab was cut from the crystal at rev-vdW-DF2's lattice (a = 6.044, c = 4.870 Å), and is 6.3 Å thick, with its lowest 42% of atoms held and Al and Cu outermost. In rev-vdW-DF2 its surface energy is 20% above that of the lowest face that was tried, (001), at chemical potentials midway between those of the film's equilibria with its two neighbouring solids. In rev-vdW-DF2's tests of this slab with Cl, CO and an adatom, a finer k-mesh than the energies' moved an energy of adsorption by up to 0.03 eV (2.5%), a wider cell (where the site was the same) by 0.01 eV (1.1%), and more held layers by 0.11 eV (10.4%), where the percentages are of those energies' mean size. By rev-vdW-DF2's static energies this ending would take up more Al even at the film's Al-poor limit, so a lone fragment here binds to a face that would probably be partly covered. The film is taken to be this form of the crystal, though it may grow in another, or be amorphous.", "method": "Plane-wave PAW DFT in our DFT code. rev-vdW-DF2 made the structures and vibrations, from starts that learned potentials proposed, and r²SCAN+rVV10, optB88-vdW and RPBE are single points on those structures. optB88-vdW is close kin to rev-vdW-DF2, so their agreement shows little, and RPBE has no dispersion, so it binds large fragments too weakly. A star marks what is adsorbed. Each fragment is alone in its cell on a clean face, where a film that grows is crowded and rough. Energies are electronic, with no zero-point energy unless they say so. The slab is Al64Cu32, with its lowest 40 atoms held, in a cell of 1.88 nm² by 25 Å, with a dipole correction. Its k-mesh is 2×2 shifted for structures and 2×2 shifted for energies, which are extrapolated from a Gaussian smearing of 0.2 eV. Each energy had a search for lower electronic states. rev-vdW-DF2's also tested for a magnet, and the other methods have spin only where it found one. Wavenumbers are with the slab held still, so by the reduced mass the stretch of a bond to one of its atoms is too low, by up to about half where that atom is much the lighter. Reactants and products are each at their lowest found, and apart, from runs that aren't among those timed here. Atoms count as bonded within 1.22 times the sum of their covalent radii plus 0.1 Å, and hollows of different stacking aren't told apart.", "search": "The learned potential PET-MAD began 32 scans, and refined the lowest, which it also tried at 24 other places. Another learned potential climbed from 32 copies of the lowest tops. A second search began from a low pose of Cu(CH3N(CH3)CH2C(CH3)O)(dmap)* that DFT had relaxed. DFT tried 6 of the lowest paths, and a lower one may exist. Moves between sites and conformers are taken to be faster than the step. One calculator jumped between all these structures, which is the likely cause of any warning on its trajectory's energy.", "known_errors": ["Against 15 barriers of small molecules on Ru, Rh, Ir and NiAl, derived from measurements (three are those of functionals that match molecular beams, one of them RPBE), the mean absolute error was 0.41 eV (46% of the mean size) in rev-vdW-DF2, 0.50 (55%) in r²SCAN+rVV10, 0.35 (39%) in optB88-vdW and 0.16 (18%) in RPBE. On average rev-vdW-DF2 put the 7 from the gas 0.56 eV (77%) too low, the 5 splittings on the surface 0.29 eV (31%) too low and the 3 recombinations 0.28 eV (22%) too high. In rev-vdW-DF2, 29 differences between them of over 0.2 eV (0.87 on average) were 58% off, and 86% had the right sign. So rev-vdW-DF2 missed our pass mark (0.2 eV and 25%, with differences under 50% off and 85% right in sign). RPBE met it. Trends between faces are barely tested. No measured case had a halogen, a precursor or a large ligand, or was on Mo or a silicide.", "In all 26 whole reactions that were checked against tabulated enthalpies (of metal halides, carbonyls and RuO₄), all four methods put the way from the gaseous precursor to the film too far uphill, by a mean 1.6 to 1.9 eV a molecule (47% to 57% of the mean size). Their spread doesn't show this error, and how it's shared among the steps is unknown.", "A random 162 steps were searched again on PET-MAD alone, about three times as hard and from another seed. In rev-vdW-DF2 its top was over 0.1 eV lower (about 14% of a typical barrier) in 24, and that much higher in 11. Only 10 of the lower ones were converged saddles that lead to the products, and those were at most 0.5 eV lower.", "As a test of the program alone, VASP made r²SCAN+rVV10 single points on the same structures for 1099 steps of smaller fragments without spin. Its barriers differed from our DFT code's by a mean 0.004 eV (0.6% of their mean size), and by at most 0.03."], "outcome": "In DFT a rough band between a minimum of the reactants and one of the products showed no saddle above both, so the top is the highest minimum on it.", "top_above_the_reactants_eV": {"rev-vdW-DF2": 0.0, "r²SCAN+rVV10": 0.0, "optB88-vdW": 0.0, "RPBE": 0.01, "range": "0.01 eV, of values near zero (0.00 eV without RPBE)"}, "reaction_energy_eV": {"rev-vdW-DF2": -1.3, "r²SCAN+rVV10": -1.4, "optB88-vdW": -1.2, "RPBE": -1.11, "range": "0.29 eV, 23% of their mean size (0.20 eV without RPBE)", "signs": "agree"}, "rates": {"about": "By transition-state theory, at kT/h over the highest in free energy of the top and the two sides, with no tunnelling, diffusion or count of equivalent paths. Where two fragments meet, a constant is per site, and is to be multiplied by both coverages. The adsorbate's atoms vibrate harmonically on a rigid slab, with imaginary modes and those under 50 cm⁻¹ raised to that, which understates the entropy of what is loosely bound.", "°C": [200, 300, 400], "forward": {"rev-vdW-DF2_zero_point_change_to_the_top_eV": 0.0, "rev-vdW-DF2_prefactor_over_the_top_at_300_°C_per_s": "1.2e+13", "log10_rate_constant_per_s": {"rev-vdW-DF2": [12.9, 13.0, 13.1], "r²SCAN+rVV10": [13.0, 13.1, 13.1], "optB88-vdW": [12.9, 13.0, 13.1], "RPBE": [12.8, 13.0, 13.0], "range": [0.2, 0.1, 0.1], "range_without_RPBE": [0.1, 0.1, 0.0]}}, "backward": {"rev-vdW-DF2_zero_point_change_to_the_top_eV": -0.03, "rev-vdW-DF2_prefactor_over_the_top_at_300_°C_per_s": "6.0e+13", "log10_rate_constant_per_s": {"rev-vdW-DF2": [0.2, 2.6, 4.4], "r²SCAN+rVV10": [-0.8, 1.8, 3.7], "optB88-vdW": [1.2, 3.5, 5.1], "RPBE": [2.1, 4.2, 5.7], "range": [2.9, 2.4, 2.0], "range_without_RPBE": [2.0, 1.7, 1.4]}}}, "in_rev-vdW-DF2": {"apart": {"Cu(CH3N(CH3)CH2C(CH3)O)(dmap)*": "Cu to 2 Al and 1 Cu; O to 1 Al (×2); C to 1 Cu; N to 1 Al", "Cu(dmap)*": "Cu to 5 Al and 1 Cu; O to 1 Al and 1 Cu", "CH3N(CH3)CH2C(CH3)O*": "C to 1 Al and 1 Cu; O to 2 Al; N to 1 Al"}, "along_the_path": {"before": {"eV_against_the_top_on_the_structures_mesh": 0.0, "parting_Cu1–O26_Å": 2.13, "bonded": "Cu to 2 Al and 1 Cu; O to 1 Al (×2); C to 1 Cu; N to 1 Al"}, "top": {"eV_against_the_top_on_the_structures_mesh": 0.0, "parting_Cu1–O26_Å": 2.13, "bonded": "Cu to 2 Al and 1 Cu; O to 1 Al (×2); C to 1 Cu; N to 1 Al"}, "after": {"eV_against_the_top_on_the_structures_mesh": -0.23, "parting_Cu1–O26_Å": 3.94, "bonded": "Cu to 2 Al and 1 Cu; O to 1 Al (×2); C to 1 Cu; N to 1 Al"}}, "at_the_top": {"bonds_to_the_slab_Å": {"Cu1–Cu(s)": [2.41], "Cu1–Al(s)": [2.41, 2.75], "O8–Al(s)": [1.77], "C25–Cu(s)": [2.08], "O26–Al(s)": [1.82], "N30–Al(s)": [2.08]}, "own_bonds_Å": {"C2–C6": 1.53, "C6–O8": 1.42, "C6–C9": 1.53, "Cu1–N12": 2.04, "C9–N12": 1.49, "N12–C13": 1.48, "N12–C17": 1.48, "C21–C25": 1.53, "Cu1–O26": 2.13, "C25–O26": 1.44, "C25–C27": 1.52, "C27–N30": 1.5, "N30–C31": 1.49, "N30–C35": 1.49}, "bader_charge_e": -1.9, "bader_charges_e": {"Cu1": 0.09, "C2": 0.01, "C6": 0.54, "O8": -1.34, "C9": 0.3, "N12": -0.94, "C13": 0.3, "C17": 0.29, "C21": 0.01, "C25": 0.27, "O26": -1.3, "C27": 0.28, "N30": -1.13, "C31": 0.27, "C35": 0.26}, "work_function_eV": {"clean": 4.58, "with_it": 3.23}, "d_band_centre_of_the_bonded_atoms_when_clean_eV": -3.3, "largest_move_of_a_slab_atom_Å": 0.27, "wavenumbers_cm-1": "33 45 59 70 82 90 104 115 119 123 141 155 161 183 191 194 206 223 238 265 273 274 275 290 306 315 329 335 358 390 417 443 451 492 506 508 540 544 572 789 822 823 865 899 899 925 943 972 982 987 1002 1015 1049 1060 1064 1077 1083 1118 1125 1132 1158 1167 1169 1212 1220 1272 1274 1294 1320 1329 1343 1347 1361 1376 1388 1399 1404 1409 1414 1422 1428 1428 1430 1430 1434 1435 1439 1441 1449 1454 1455 2819 2837 2864 2872 2885 2890 2915 2918 2927 2932 2977 2987 2993 2993 2996 2996 3005 3007 3009 3017 3036 3042 3047", "structure_Å": "Cu1 0.00 0.00 1.64; C2 1.43 4.27 3.17; H3 0.44 4.63 3.49; H4 2.12 4.32 4.03; H5 1.80 4.96 2.39; C6 1.34 2.85 2.62; H7 2.35 2.54 2.30; O8 0.46 2.79 1.51; C9 0.82 1.92 3.71; H10 -0.24 2.17 3.89; H11 1.38 2.11 4.65; N12 0.90 0.46 3.42; C13 0.21 -0.28 4.50; H14 0.68 -0.08 5.48; H15 0.26 -1.35 4.29; H16 -0.85 0.03 4.54; C17 2.31 0.02 3.37; H18 2.82 0.25 4.32; H19 2.34 -1.07 3.19; H20 2.84 0.50 2.54; C21 -3.51 0.90 2.57; H22 -3.07 1.78 2.07; H23 -4.55 1.13 2.83; H24 -2.94 0.75 3.51; C25 -3.41 -0.34 1.68; O26 -2.04 -0.50 1.27; C27 -3.86 -1.51 2.55; H28 -4.94 -1.37 2.75; H29 -3.33 -1.50 3.52; N30 -3.69 -2.89 1.98; C31 -4.69 -3.80 2.59; H32 -5.70 -3.48 2.31; H33 -4.53 -4.82 2.23; H34 -4.59 -3.78 3.69; C35 -2.33 -3.41 2.31; H36 -1.56 -2.75 1.87; H37 -2.22 -4.42 1.91; H38 -2.20 -3.44 3.41; Al(s) -1.69 -0.28 -0.51; Cu(s) 0.49 1.05 -0.47; Al(s) 1.02 -1.32 -0.09; Al(s) 0.36 3.71 0.00; Cu(s) -4.41 -0.39 -0.15; Al(s) -3.98 -2.86 -0.08"}}, "notes": ["Whatever has over nine atoms other than H is in a wider cell than the rest. Each energy is taken against its own cell's clean slab.", "Another path has a saddle in rev-vdW-DF2, at +0.45 eV from this top."], "run_times": ["a search for a fragment's poses with the learned potential PET-MAD (134 atoms): 1,637 s on 16 vCPUs (AMD EPYC).", "a search for a step's saddles with the learned potential PET-MAD, 2 runs (134 atoms): 2,212 to 3,111 s each on 16 vCPUs (AMD EPYC, AMD EPYC 9755).", "rev-vdW-DF2 search for a saddle and its ends in our DFT code, with the learned potential PET-MAD choosing the steps, 3 runs (134 atoms): 830 to 4,763 s each on 16 vCPUs (AMD EPYC, AMD EPYC 9755).", "rev-vdW-DF2 relaxation of a slab in our DFT code (96 atoms): 142 s on 16 vCPUs (Intel Xeon).", "rev-vdW-DF2 single point on a slab in our DFT code, with a search for lower electronic states, 3 runs (96 to 134 atoms): 40 to 349 s each on 16 vCPUs (AMD EPYC 9755, Intel Xeon).", "r²SCAN+rVV10 single point on a slab in our DFT code, with a search for lower electronic states, 2 runs (96 to 134 atoms): 136 to 292 s each on 16 vCPUs (AMD EPYC 9755, Intel Xeon).", "optB88-vdW single point on a slab in our DFT code, with a search for lower electronic states, 2 runs (96 to 134 atoms): 31 to 128 s each on 16 vCPUs (AMD EPYC, AMD EPYC 9755).", "RPBE single point on a slab in our DFT code, with a search for lower electronic states, 2 runs (96 to 134 atoms): 27 to 84 s each on 16 vCPUs (AMD EPYC, AMD EPYC 9755).", "searches for saddles and their ends with a learned potential, and not DFT (134 atoms): 30 s on one shared H100.", "rev-vdW-DF2 force constants of an adsorbate by finite differences in our DFT code, 7 runs (134 atoms): 1,300 to 2,321 s each on 16 vCPUs (AMD EPYC 9755, Intel Xeon 6975P-C, Intel Xeon Platinum 8488C)."]}